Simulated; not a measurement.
{"formula": "CuMnS2", "space_group": "Pmma", "property": "plasma frequency and Fermi velocity", "method": {"name": "r²SCAN", "program": "The DFT code and BoltzTraP2 26.3.1", "known_error": "In our tests on 28 metals, its plasma frequencies missed the measured ones by 13% in the median and were mostly too high, most of all in the magnets Fe and FeSn, at 1.7 and 2.6 times the measured."}, "notes": ["BoltzTraP2 interpolated the bands from 250 irreducible k-points. The sums over the Fermi surface are at 300 K, without spin–orbit coupling. The plasma frequency is Drude's, unscreened. All electrons are taken to have one mean free path λ, which isn't calculated. Correlations that make electrons heavier are left out.", "These are the figures of the magnetic order that is given, and can change much with that order.", "The remaining notes are on the crystal's structure and ground state.", "Another structure of this formula, one from OQMD in space group I-42d, lies 27 meV per atom below the crystal.", "Without a U, r²SCAN can turn an insulating sulfide or selenide with moments into a metal, as r²SCAN did GaV₄S₈ in our tests, though most such metals had no gap in HSE06 either.", "r²SCAN can give a metal moments that are too large, or that the real one lacks, and can choose the wrong order."], "caution": "The crystal's structure or ground state is in some doubt; see the notes after the results.", "structure": {"cell": {"a": 6.129, "b": 3.623, "c": 6.255}, "sites": [["Cu", "2e", 0.25, 0, 0.4931], ["Mn", "2b", 0, 0.5, 0], ["S", "2e", 0.25, 0, 0.8409], ["S", "2f", 0.25, 0.5, 0.2936]], "relaxed_in": "r²SCAN", "starting_structure": "a calculated one from the Alexandria database"}, "values": {"plasma_frequency_eV": 2.46, "rms_fermi_velocity_1e5_m_per_s": 3.87, "resistivity_times_mean_free_path_1e-16_ohm_m2": 34.0, "lowest_plasma_frequency_eV": 2.07, "highest_plasma_frequency_eV": 2.89, "resistivity_times_mean_free_path_along_best_axis_1e-16_ohm_m2": 25.7, "resistivity_times_mean_free_path_along_worst_axis_1e-16_ohm_m2": 43.1, "spin_polarisation_of_current_percent": 95}, "ground_state": {"method": "r²SCAN", "program": "dft", "energy_above_hull_meV_per_atom": 41, "magnetic_order": "ferromagnetic", "kind_of_order_is_decided_in_this_method": false}, "notes_on_the_results": {"notes": ["The plasma frequency is 2.89 eV along b, 2.35 along a and 2.07 along c, with a root mean square of 2.46.", "The resistivity times λ is 25.7 × 10⁻¹⁶ Ω m² along b, 38.4 along a and 43.1 along c, with a harmonic mean of 34.0.", "The mean plasma frequency is 2.43 eV for the majority spin and 0.38 eV for the minority spin, which add in squares. In these sums the two spins have 0.26 and 0.01 states per eV and atom, with root-mean-square velocities of 3.89 and 3.19 × 10⁵ m/s. With one relaxation time, the current's spin polarisation is 95%, in favour of the majority spin.", "The remaining notes are on the crystal's structure and ground state.", "The magnetic order is undecided, since the lowest states are too close to rank with confidence."]}, "run_times": {"this_property": ["r²SCAN single point with band energies, 3 runs (8 atoms, 720 k-points, spin-polarised): from 12 s (bands at 105 k-points) to 23 s (bands at 320 k-points) on 16 vCPUs (Intel Xeon), summing to 50 s.", "BoltzTraP2, band interpolation and Boltzmann transport, 2 runs (8 atoms, 10 bands): 3 s (105 irreducible k-points) and 4 s (250 irreducible k-points) on 4 vCPUs (AMD EPYC).", "Together these used 14 vCPU-minutes."]}}